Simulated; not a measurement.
{"formula": "Cs2AgBiBr6", "space_group": "Fm-3m", "property": "surface energy and band edges", "of": {"face": "(1 1 1)", "termination": "half a plane of Ag, with CsBr3 at 1.61 Å beneath it as cut"}, "method": {"name": "r²SCAN+rVV10 on a slab", "program": "dft"}, "notes": ["The cut leaves half of one plane on each side, and a face that ends in a whole plane can have very different values.", "The cut breaks 11.0 Cs–Br (3.97 Å) and 5.5 Ag–Br (2.78 Å) bonds per nm², for the two new faces together.", "The slab is bare and stoichiometric. A learned potential (PET-OMat) chose its cut and starting positions, from which r²SCAN+rVV10 relaxed it.", "The values leave out spin–orbit coupling.", "The remaining notes are on the crystal's structure and ground state.", "r²SCAN+rVV10 puts Cu's and Ag's filled d levels too high, so such a compound's gap is typically 1 to 2 eV too narrow, and can close.", "With spin–orbit coupling a gap in r²SCAN+rVV10 is usually too narrow, so it needn't be nearer the real one than the gap without."], "caution": "Some of these results are doubtful; see the notes after them.", "structure": {"cell": {"a": 11.236}, "sites": [["Cs", "8c", 0.25, 0.25, 0.25], ["Ag", "4a", 0, 0, 0], ["Bi", "4b", 0.5, 0.5, 0.5], ["Br", "24e", 0.2472, 0, 0]], "relaxed_in": "r²SCAN+rVV10", "starting_structure": "a calculated one from the Materials Project", "slab": {"atoms": 40, "thickness_A": 13.0, "surface_cell": {"a": 7.94, "b": 13.76, "gamma": 90.0}}}, "values": {"surface_energy_J_per_m2": null, "ionisation_energy_eV": null, "electron_affinity_eV": null}, "ground_state": {"method": "r²SCAN+rVV10", "program": "dft", "energy_above_hull_meV_per_atom": 0, "magnetic_order": "none"}, "notes_on_the_results": {"notes": ["More than 3.5 Å below the face, neighbouring atoms move 0.7 Å against each other as the slab relaxes, so it may no longer be a piece of this crystal. So its figures are unreliable, and none is given as a value."], "on_the_method": {"known_error": "None applies, since it gives no value."}}, "run_times": {"this_property": ["The learned potential PET-OMat, first guess at the structure, which DFT may not use (10 atoms): 7 s on 4 vCPUs (AMD EPYC).", "The learned potential PET-OMat, screening and relaxations of candidate slabs, 3 runs (at most 128 atoms): from 89 s (1 face) to 6.9 min (8 faces) on 16 vCPUs (AMD EPYC), summing to 11 min.", "r²SCAN+rVV10 relaxation in a fixed cell, 7 runs (cell with vacuum): from 26 s (40 atoms, 9 k-points, 2 steps) to 2.4 min (40 atoms, 6 k-points, 13 steps) on 16 vCPUs (Intel Xeon), summing to 6.1 min.", "r²SCAN+rVV10 single point, 7 runs (cell with vacuum): from 18 s (30 atoms, 9 k-points) to 31 s (50 atoms, 6 k-points) on 16 vCPUs (Intel Xeon), summing to 2.7 min.", "r²SCAN+rVV10 single point, 7 runs: from 14 s (10 atoms, 45 k-points) to 60 s (30 atoms, 4 k-points, cell with vacuum) on 4 vCPUs (Intel Xeon), summing to 4.4 min.", "r²SCAN+rVV10 single point with band energies, 3 runs (cell with vacuum): from 24 s (40 atoms, 9 k-points, bands at 10 k-points) to 61 s (40 atoms, 9 k-points, bands at 16 k-points) on 16 vCPUs (Intel Xeon), summing to 2.4 min.", "r²SCAN+rVV10 single point with band energies (10 atoms, 3×3×3 k-mesh, bands at 1 k-point): 9 s on 4 vCPUs (Intel Xeon).", "HSE06 single point with band energies (10 atoms, 3×3×3 k-mesh, bands at 3 k-points): 16 s on 16 vCPUs (Intel Xeon).", "HSE06 single point, 3 runs (30 atoms, 4 k-points, cell with vacuum): 41 s to 1.7 min each on 16 vCPUs (Intel Xeon), summing to 3.8 min.", "Together these used 7.2 vCPU-hours.", "These runs were for 4 cuts of its faces together."]}}